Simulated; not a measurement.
{"material": "amorphous Ba₀.₉Mg₀.₁O₁ on GaN", "family": "amorphous insulators on GaN and silicon carbide", "design": {"channel": "GaN", "host": "Ba", "guest": "Mg", "share": 0.1, "nitrogen": 0}, "what": "one periodic stack of amorphous Ba₀.₉Mg₀.₁O₁ and GaN(0001), with two interfaces", "formula": "Ba44Ga120Mg5H18N120O58", "method": "Quenched from the melt with the learned potential PET-MAD, and partly relaxed in r²SCAN with the channel's inner planes held. The barriers use this stack's line-up, HSE06 edges for the channel, and dielectric-dependent PBE0 edges for the vibrating glass. The channel is two mirrored halves, whose backs are capped with hydrogen and face each other across a gap.", "check_against_measurements": {"summary": "Barriers for holes were compared with 18 photoemission values from three groups, mostly of simple oxides on GaN. A change of insulator within one group's values was 0.63 eV off, against 1.03 eV for predicting no change, but among the metal oxides alone it was hardly better than predicting no change. Barriers for electrons failed the same check (1.6 eV off, no better than no change), and oxynitrides, the interface's own dipole and the other properties are unchecked.", "properties": {"barrier for holes": {"bar": "missed, with an error in a change of 0.63 eV, where 0.5 was allowed and predicting no change gives 1.03", "least_change_taken_as_resolved": "0.65 eV"}}, "failed": {"barrier for electrons": "an error in a change of 1.63 eV, against a bar of 0.50 and 1.60 for predicting no change"}}, "caveats": ["The hybrid's gaps of these glasses can miss those of real films by about 2 eV either way. Silica's is 9.9 eV against a measured 8.9 (Afanas'ev and Stesmans, 2000), and MgO's barriers on GaN are 2.3 eV for holes and 0.1 for electrons, against a measured 1.2 and 2.8 (Supardan and colleagues, 2019)."], "caution": "Some of these results are doubtful; see the notes after them.", "quench_ps": 13.8, "barriers_ev": {"electrons": 0.881, "holes": -0.228}, "r2scan_gap_at_one_k_point_ev": 1.462, "largest_force_left_ev_angstrom": 0.131, "structure_from_learned_potential": {"lattice_angstrom": [[9.567, 5.524, 0.0], [-9.567, 5.524, 0.0], [0.0, 0.0, 53.526]], "sites_fractional": [["Ga", 0.005, 0.5012, 0.5144], ["Ga", 0.1729, 0.8421, 0.5252], ["Ga", 0.0009, 0.0018, 0.5266], ["Ga", 0.19, 0.3389, 0.5208], ["Ga", 0.3309, 0.6645, 0.527], ["Ga", 0.3347, 0.1846, 0.5205], ["Ga", 0.486, 0.4842, 0.5198], ["Ga", 0.6648, 0.8302, 0.5271], ["Ga", 0.5105, 0.0034, 0.5267], ["Ga", 0.6659, 0.3315, 0.5279], ["Ga", 0.84, 0.6694, 0.5259], ["Ga", 0.8422, 0.1736, 0.5256], ["N", 0.1708, 0.6735, 0.512], ["N", 0.3417, 0.012, 0.5142], ["N", 0.1601, 0.1617, 0.5101], ["N", 0.3376, 0.5113, 0.5095], ["N", 0.4978, 0.8311, 0.5138], ["N", 0.5099, 0.3337, 0.5097], ["N", 0.6634, 0.6592, 0.5146], ["N", 0.8328, 0.9989, 0.5138], ["N", 0.6741, 0.1721, 0.5132], ["N", 0.8342, 0.4983, 0.5131], ["N", 0.0025, 0.8362, 0.5127], ["N", 0.014, 0.3364, 0.5124], ["Ga", 0.1713, 0.6713, 0.4749], ["Ga", 0.3356, 0.0014, 0.4764], ["Ga", 0.1645, 0.1642, 0.4743], ["Ga", 0.3337, 0.5026, 0.474], ["Ga", 0.5003, 0.8332, 0.4769], ["Ga", 0.502, 0.333, 0.4741], ["Ga", 0.6671, 0.6674, 0.4765], ["Ga", 0.8332, 0.9992, 0.4769], ["Ga", 0.667, 0.1673, 0.4768], ["Ga", 0.829, 0.4995, 0.4754], ["Ga", 0.0006, 0.8343, 0.4764], ["Ga", 0.0005, 0.3297, 0.4746], ["N", 0.0, 0.5, 0.4637], ["N", 0.1667, 0.8333, 0.4637], ["N", 0.0, 0.0, 0.4637], ["N", 0.1667, 0.3333, 0.4637], ["N", 0.3333, 0.6667, 0.4637], ["N", 0.3333, 0.1667, 0.4637], ["N", 0.5, 0.5, 0.4637], ["N", 0.6667, 0.8333, 0.4637], ["N", 0.5, 0.0, 0.4637], ["N", 0.6667, 0.3333, 0.4637], ["N", 0.8333, 0.6667, 0.4637], ["N", 0.8333, 0.1667, 0.4637], ["Ga", 0.0, 0.5, 0.4271], ["Ga", 0.1667, 0.8333, 0.4271], ["Ga", 0.0, 0.0, 0.4271], ["Ga", 0.1667, 0.3333, 0.4271], ["Ga", 0.3333, 0.6667, 0.4271], ["Ga", 0.3333, 0.1667, 0.4271], ["Ga", 0.5, 0.5, 0.4271], ["Ga", 0.6667, 0.8333, 0.4271], ["Ga", 0.5, 0.0, 0.4271], ["Ga", 0.6667, 0.3333, 0.4271], ["Ga", 0.8333, 0.6667, 0.4271], ["Ga", 0.8333, 0.1667, 0.4271], ["N", 0.1667, 0.6667, 0.4152], ["N", 0.3333, 1.0, 0.4152], ["N", 0.1667, 0.1667, 0.4152], ["N", 0.3333, 0.5, 0.4152], ["N", 0.5, 0.8333, 0.4152], ["N", 0.5, 0.3333, 0.4152], ["N", 0.6667, 0.6667, 0.4152], ["N", 0.8333, 1.0, 0.4152], ["N", 0.6667, 0.1667, 0.4152], ["N", 0.8333, 0.5, 0.4152], ["N", 0.0, 0.8333, 0.4152], ["N", 1.0, 0.3333, 0.4152], ["Ga", 0.1667, 0.6667, 0.3786], ["Ga", 0.3333, 1.0, 0.3786], ["Ga", 0.1667, 0.1667, 0.3786], ["Ga", 0.3333, 0.5, 0.3786], ["Ga", 0.5, 0.8333, 0.3786], ["Ga", 0.5, 0.3333, 0.3786], ["Ga", 0.6667, 0.6667, 0.3786], ["Ga", 0.8333, 1.0, 0.3786], ["Ga", 0.6667, 0.1667, 0.3786], ["Ga", 0.8333, 0.5, 0.3786], ["Ga", 0.0, 0.8333, 0.3786], ["Ga", 1.0, 0.3333, 0.3786], ["N", 0.0, 0.5, 0.3667], ["N", 0.1667, 0.8333, 0.3667], ["N", 0.0, 0.0, 0.3667], ["N", 0.1667, 0.3333, 0.3667], ["N", 0.3333, 0.6667, 0.3667], ["N", 0.3333, 0.1667, 0.3667], ["N", 0.5, 0.5, 0.3667], ["N", 0.6667, 0.8333, 0.3667], ["N", 0.5, 0.0, 0.3667], ["N", 0.6667, 0.3333, 0.3667], ["N", 0.8333, 0.6667, 0.3667], ["N", 0.8333, 0.1667, 0.3667], ["Ga", 0.0, 0.5, 0.3301], ["Ga", 0.1667, 0.8333, 0.3301], ["Ga", 0.0, 0.0, 0.3301], ["Ga", 0.1667, 0.3333, 0.3301], ["Ga", 0.3333, 0.6667, 0.3301], ["Ga", 0.3333, 0.1667, 0.3301], ["Ga", 0.5, 0.5, 0.3301], ["Ga", 0.6667, 0.8333, 0.3301], ["Ga", 0.5, 0.0, 0.3301], ["Ga", 0.6667, 0.3333, 0.3301], ["Ga", 0.8333, 0.6667, 0.3301], ["Ga", 0.8333, 0.1667, 0.3301], ["N", 0.1667, 0.6667, 0.3181], ["N", 0.3333, 1.0, 0.3181], ["N", 0.1667, 0.1667, 0.3181], ["N", 0.3333, 0.5, 0.3181], ["N", 0.5, 0.8333, 0.3181], ["N", 0.5, 0.3333, 0.3181], ["N", 0.6667, 0.6667, 0.3181], ["N", 0.8333, 1.0, 0.3181], ["N", 0.6667, 0.1667, 0.3181], ["N", 0.8333, 0.5, 0.3181], ["N", 0.0, 0.8333, 0.3181], ["N", 1.0, 0.3333, 0.3181], ["H", 0.3333, 1.0, 0.2991], ["H", 0.1667, 0.1667, 0.2991], ["H", 0.3333, 0.5, 0.2991], ["H", 0.5, 0.8333, 0.2991], ["H", 0.6667, 0.6667, 0.2991], ["H", 0.6667, 0.1667, 0.2991], ["H", 0.8333, 0.5, 0.2991], ["H", 0.0, 0.8333, 0.2991], ["H", 1.0, 0.3333, 0.2991], ["Ga", 0.9972, 0.4928, 0.9961], ["Ga", 0.1763, 0.8292, 0.9969], ["Ga", 0.9976, 0.005, 0.9986], ["Ga", 0.1723, 0.3374, 0.9975], ["Ga", 0.3552, 0.676, 0.0013], ["Ga", 0.3314, 0.1648, 0.9984], ["Ga", 0.5085, 0.5035, 0.9969], ["Ga", 0.6442, 0.8235, 0.0024], ["Ga", 0.4999, 0.0063, 0.0111], ["Ga", 0.6677, 0.341, 0.0076], ["Ga", 0.8415, 0.6811, 0.9962], ["Ga", 0.8205, 0.1516, 0.9993], ["N", 0.1713, 0.6593, 0.0097], ["N", 0.33, 0.0006, 0.0125], ["N", 0.1678, 0.1696, 0.0112], ["N", 0.3413, 0.5017, 0.0114], ["N", 0.4981, 0.8421, 0.0172], ["N", 0.4967, 0.3322, 0.0123], ["N", 0.6703, 0.6684, 0.0111], ["N", 0.8224, 0.989, 0.0122], ["N", 0.6689, 0.174, 0.0139], ["N", 0.838, 0.5083, 0.0103], ["N", 0.0109, 0.8392, 0.0099], ["N", 0.9945, 0.3245, 0.0096], ["Ga", 0.1673, 0.6657, 0.0472], ["Ga", 0.3281, 0.9997, 0.0495], ["Ga", 0.1661, 0.1674, 0.0477], ["Ga", 0.3341, 0.499, 0.0479], ["Ga", 0.4999, 0.8315, 0.0521], ["Ga", 0.4966, 0.3333, 0.049], ["Ga", 0.6674, 0.6656, 0.0478], ["Ga", 0.8327, 0.9984, 0.0484], ["Ga", 0.6703, 0.169, 0.051], ["Ga", 0.8379, 0.505, 0.0484], ["Ga", 0.0015, 0.8346, 0.047], ["Ga", 0.0005, 0.3327, 0.047], ["N", 0.0, 0.5, 0.0605], ["N", 0.1667, 0.8333, 0.0605], ["N", 0.0, 0.0, 0.0605], ["N", 0.1667, 0.3333, 0.0605], ["N", 0.3333, 0.6667, 0.0605], ["N", 0.3333, 0.1667, 0.0605], ["N", 0.5, 0.5, 0.0605], ["N", 0.6667, 0.8333, 0.0605], ["N", 0.5, 0.0, 0.0605], ["N", 0.6667, 0.3333, 0.0605], ["N", 0.8333, 0.6667, 0.0605], ["N", 0.8333, 0.1667, 0.0605], ["Ga", 0.0, 0.5, 0.097], ["Ga", 0.1667, 0.8333, 0.097], ["Ga", 0.0, 0.0, 0.097], ["Ga", 0.1667, 0.3333, 0.097], ["Ga", 0.3333, 0.6667, 0.097], ["Ga", 0.3333, 0.1667, 0.097], ["Ga", 0.5, 0.5, 0.097], ["Ga", 0.6667, 0.8333, 0.097], ["Ga", 0.5, 0.0, 0.097], ["Ga", 0.6667, 0.3333, 0.097], ["Ga", 0.8333, 0.6667, 0.097], ["Ga", 0.8333, 0.1667, 0.097], ["N", 0.1667, 0.6667, 0.109], ["N", 0.3333, 1.0, 0.109], ["N", 0.1667, 0.1667, 0.109], ["N", 0.3333, 0.5, 0.109], ["N", 0.5, 0.8333, 0.109], ["N", 0.5, 0.3333, 0.109], ["N", 0.6667, 0.6667, 0.109], ["N", 0.8333, 1.0, 0.109], ["N", 0.6667, 0.1667, 0.109], ["N", 0.8333, 0.5, 0.109], ["N", 0.0, 0.8333, 0.109], ["N", 1.0, 0.3333, 0.109], ["Ga", 0.1667, 0.6667, 0.1456], ["Ga", 0.3333, 1.0, 0.1456], ["Ga", 0.1667, 0.1667, 0.1456], ["Ga", 0.3333, 0.5, 0.1456], ["Ga", 0.5, 0.8333, 0.1456], ["Ga", 0.5, 0.3333, 0.1456], ["Ga", 0.6667, 0.6667, 0.1456], ["Ga", 0.8333, 1.0, 0.1456], ["Ga", 0.6667, 0.1667, 0.1456], ["Ga", 0.8333, 0.5, 0.1456], ["Ga", 0.0, 0.8333, 0.1456], ["Ga", 1.0, 0.3333, 0.1456], ["N", 0.0, 0.5, 0.1575], ["N", 0.1667, 0.8333, 0.1575], ["N", 0.0, 0.0, 0.1575], ["N", 0.1667, 0.3333, 0.1575], ["N", 0.3333, 0.6667, 0.1575], ["N", 0.3333, 0.1667, 0.1575], ["N", 0.5, 0.5, 0.1575], ["N", 0.6667, 0.8333, 0.1575], ["N", 0.5, 0.0, 0.1575], ["N", 0.6667, 0.3333, 0.1575], ["N", 0.8333, 0.6667, 0.1575], ["N", 0.8333, 0.1667, 0.1575], ["Ga", 0.0, 0.5, 0.1941], ["Ga", 0.1667, 0.8333, 0.1941], ["Ga", 0.0, 0.0, 0.1941], ["Ga", 0.1667, 0.3333, 0.1941], ["Ga", 0.3333, 0.6667, 0.1941], ["Ga", 0.3333, 0.1667, 0.1941], ["Ga", 0.5, 0.5, 0.1941], ["Ga", 0.6667, 0.8333, 0.1941], ["Ga", 0.5, 0.0, 0.1941], ["Ga", 0.6667, 0.3333, 0.1941], ["Ga", 0.8333, 0.6667, 0.1941], ["Ga", 0.8333, 0.1667, 0.1941], ["N", 0.1667, 0.6667, 0.206], ["N", 0.3333, 1.0, 0.206], ["N", 0.1667, 0.1667, 0.206], ["N", 0.3333, 0.5, 0.206], ["N", 0.5, 0.8333, 0.206], ["N", 0.5, 0.3333, 0.206], ["N", 0.6667, 0.6667, 0.206], ["N", 0.8333, 1.0, 0.206], ["N", 0.6667, 0.1667, 0.206], ["N", 0.8333, 0.5, 0.206], ["N", 0.0, 0.8333, 0.206], ["N", 1.0, 0.3333, 0.206], ["H", 0.3333, 1.0, 0.2251], ["H", 0.1667, 0.1667, 0.2251], ["H", 0.3333, 0.5, 0.2251], ["H", 0.5, 0.8333, 0.2251], ["H", 0.6667, 0.6667, 0.2251], ["H", 0.6667, 0.1667, 0.2251], ["H", 0.8333, 0.5, 0.2251], ["H", 0.0, 0.8333, 0.2251], ["H", 1.0, 0.3333, 0.2251], ["Ba", 0.7164, 0.2532, 0.6073], ["Ba", 0.4837, 0.9763, 0.6559], ["O", 0.1499, 0.5359, 0.7431], ["O", 0.0401, 0.0232, 0.5602], ["O", 0.747, 0.2534, 0.9093], ["Ba", 0.1181, 0.2818, 0.5812], ["O", 0.4246, 0.8272, 0.7443], ["O", 0.4982, 0.7437, 0.9748], ["O", 0.1715, 0.926, 0.7438], ["Ba", 0.8171, 0.8577, 0.6159], ["O", 0.746, 0.5838, 0.8272], ["O", 0.4857, 0.5997, 0.6896], ["O", 0.9459, 0.9808, 0.6588], ["Ba", 0.7496, 0.4784, 0.9389], ["Ba", 0.9806, 0.2277, 0.6447], ["O", 0.8606, 0.6778, 0.56], ["O", 0.6587, 0.0245, 0.6999], ["O", 0.6468, 0.7394, 0.8637], ["O", 0.35, 0.0327, 0.7984], ["Ba", 0.2332, 0.6108, 0.9442], ["O", 0.1899, 0.5459, 0.8975], ["O", 0.0282, 0.4304, 0.6083], ["O", 0.5347, 0.006, 0.5607], ["Ba", 0.711, 0.8425, 0.6811], ["O", 0.3254, 0.7186, 0.6419], ["O", 0.2053, 0.3684, 0.9636], ["O", 0.1975, 0.9989, 0.8897], ["O", 0.2824, 0.6053, 0.5592], ["Ba", 0.2728, 0.4929, 0.8354], ["Ba", 0.1441, 0.2089, 0.8896], ["Ba", 0.9845, 0.3034, 0.7602], ["Ba", 0.0006, 0.6432, 0.7336], ["O", 0.9745, 0.4725, 0.9621], ["Ba", 0.6723, 0.773, 0.815], ["Ba", 0.9328, 0.8746, 0.7668], ["Ba", 0.3797, 0.5651, 0.7667], ["O", 0.2928, 0.9757, 0.6835], ["O", 0.6305, 0.3421, 0.5607], ["Ba", 0.8246, 0.2944, 0.695], ["O", 0.7219, 0.5405, 0.8901], ["Ba", 0.695, 0.0235, 0.8849], ["O", 0.1832, 0.8415, 0.5592], ["Ba", 0.6788, 0.9242, 0.7452], ["Mg", 0.3573, 0.3331, 0.9509], ["O", 0.2328, 0.8339, 0.9643], ["Ba", 0.9672, 0.14, 0.8179], ["O", 0.0277, 0.1232, 0.7449], ["Ba", 0.2615, 0.1752, 0.771], ["O", 0.778, 0.3103, 0.6518], ["Ba", 0.5368, 0.9972, 0.8147], ["Ba", 0.372, 0.5101, 0.6449], ["O", 0.8663, 0.1981, 0.5592], ["O", 0.9709, 0.9061, 0.8205], ["O", 0.3361, 0.3374, 0.5451], ["O", 0.4287, 0.4136, 0.8591], ["Ba", 0.1194, 0.9586, 0.9402], ["Ba", 0.6205, 0.5318, 0.7204], ["Ba", 0.1898, 0.0212, 0.6382], ["Ba", 0.7411, 0.8508, 0.9457], ["O", 0.7588, 0.0427, 0.7899], ["O", 0.9977, 0.2696, 0.8575], ["Ba", 0.2213, 0.006, 0.8382], ["Ba", 0.0342, 0.5741, 0.5732], ["O", 0.8552, 0.7098, 0.9623], ["O", 0.0845, 0.7351, 0.8464], ["Ba", 0.4355, 0.7905, 0.5951], ["O", 0.3636, 0.3328, 0.9153], ["O", 0.4583, 0.3784, 0.7547], ["O", 0.6621, 0.6847, 0.769], ["Ba", 0.4199, 0.0296, 0.7237], ["O", 0.3392, 0.157, 0.9644], ["O", 0.1779, 0.3426, 0.7962], ["O", 0.836, 0.7996, 0.7174], ["O", 0.9618, 0.6653, 0.7831], ["Ba", 0.6021, 0.5643, 0.5751], ["Mg", 0.7179, 0.0203, 0.5718], ["Ba", 0.9444, 0.4432, 0.8767], ["O", 0.7789, 0.4219, 0.7331], ["Ba", 0.0569, 0.5936, 0.643], ["O", 0.0865, 0.4398, 0.6764], ["Ba", 0.4627, 0.5855, 0.8986], ["O", 0.1998, 0.2485, 0.6224], ["O", 0.4093, 0.7136, 0.8087], ["Ba", 0.3771, 0.1017, 0.5759], ["Ba", 0.6888, 0.4684, 0.7813], ["O", 0.4379, 0.0686, 0.6166], ["O", 0.5373, 0.4787, 0.9642], ["Mg", 0.0237, 0.8506, 0.5731], ["Ba", 0.5043, 0.2523, 0.8869], ["Ba", 0.9461, 0.2371, 0.9417], ["Mg", 0.633, 0.5492, 0.857], ["Ba", 0.2398, 0.7829, 0.7792], ["O", 0.4933, 0.8561, 0.9152], ["Ba", 0.2885, 0.6339, 0.7011], ["O", 0.7328, 0.0301, 0.6083], ["Mg", 0.9465, 0.706, 0.8195], ["O", 0.5689, 0.6526, 0.6154], ["O", 0.4886, 0.0339, 0.8595], ["O", 0.7374, 0.0919, 0.9684], ["O", 0.9001, 0.9957, 0.9084], ["Ba", 0.073, 0.0102, 0.7055], ["O", 0.0308, 0.8152, 0.6085], ["Ba", 0.2896, 0.8207, 0.8815], ["Ba", 0.4995, 0.012, 0.9487], ["Ba", 0.8991, 0.8052, 0.8768], ["O", 0.9788, 0.0339, 0.9657], ["O", 0.6647, 0.8268, 0.5614]]}, "structure_after_r2scan": {"lattice_angstrom": [[9.567, 5.524, 0.0], [-9.567, 5.524, 0.0], [0.0, 0.0, 53.526]], "sites_fractional": [["Ga", 0.0047, 0.5015, 0.5149], ["Ga", 0.1704, 0.8398, 0.5259], ["Ga", 0.0018, 0.0026, 0.5266], ["Ga", 0.1893, 0.3394, 0.5217], ["Ga", 0.3282, 0.6613, 0.527], ["Ga", 0.3333, 0.1839, 0.5211], ["Ga", 0.4857, 0.4833, 0.5206], ["Ga", 0.6634, 0.8292, 0.5265], ["Ga", 0.507, 0.0022, 0.5263], ["Ga", 0.6646, 0.3304, 0.5278], ["Ga", 0.8398, 0.6696, 0.5259], ["Ga", 0.8407, 0.1723, 0.5257], ["N", 0.1702, 0.6734, 0.5119], ["N", 0.3386, 0.0103, 0.5142], ["N", 0.1603, 0.1633, 0.5101], ["N", 0.3375, 0.5096, 0.5096], ["N", 0.4956, 0.8297, 0.5136], ["N", 0.5082, 0.3327, 0.5098], ["N", 0.6633, 0.6586, 0.5143], ["N", 0.8328, 0.9987, 0.5136], ["N", 0.6729, 0.1708, 0.5131], ["N", 0.8336, 0.4981, 0.5129], ["N", 0.002, 0.8363, 0.5127], ["N", 0.0126, 0.3359, 0.5125], ["Ga", 0.1712, 0.6714, 0.4752], ["Ga", 0.3349, 0.0012, 0.4768], ["Ga", 0.1646, 0.1646, 0.4746], ["Ga", 0.3338, 0.5023, 0.4743], ["Ga", 0.4997, 0.8328, 0.477], ["Ga", 0.5017, 0.3329, 0.4744], ["Ga", 0.6667, 0.6668, 0.4767], ["Ga", 0.8334, 0.9992, 0.477], ["Ga", 0.6669, 0.1673, 0.4768], ["Ga", 0.8291, 0.4994, 0.4757], ["Ga", 0.0007, 0.8345, 0.4765], ["Ga", 0.0007, 0.3299, 0.475], ["N", 0.0, 0.5, 0.4637], ["N", 0.1667, 0.8333, 0.4637], ["N", 0.0, 0.0, 0.4637], ["N", 0.1667, 0.3333, 0.4637], ["N", 0.3333, 0.6667, 0.4637], ["N", 0.3333, 0.1667, 0.4637], ["N", 0.5, 0.5, 0.4637], ["N", 0.6667, 0.8333, 0.4637], ["N", 0.5, 0.0, 0.4637], ["N", 0.6667, 0.3333, 0.4637], ["N", 0.8333, 0.6667, 0.4637], ["N", 0.8333, 0.1667, 0.4637], ["Ga", 0.0, 0.5, 0.4271], ["Ga", 0.1667, 0.8333, 0.4271], ["Ga", 0.0, 0.0, 0.4271], ["Ga", 0.1667, 0.3333, 0.4271], ["Ga", 0.3333, 0.6667, 0.4271], ["Ga", 0.3333, 0.1667, 0.4271], ["Ga", 0.5, 0.5, 0.4271], ["Ga", 0.6667, 0.8333, 0.4271], ["Ga", 0.5, 0.0, 0.4271], ["Ga", 0.6667, 0.3333, 0.4271], ["Ga", 0.8333, 0.6667, 0.4271], ["Ga", 0.8333, 0.1667, 0.4271], ["N", 0.1667, 0.6667, 0.4152], ["N", 0.3333, 1.0, 0.4152], ["N", 0.1667, 0.1667, 0.4152], ["N", 0.3333, 0.5, 0.4152], ["N", 0.5, 0.8333, 0.4152], ["N", 0.5, 0.3333, 0.4152], ["N", 0.6667, 0.6667, 0.4152], ["N", 0.8333, 1.0, 0.4152], ["N", 0.6667, 0.1667, 0.4152], ["N", 0.8333, 0.5, 0.4152], ["N", 0.0, 0.8333, 0.4152], ["N", 1.0, 0.3333, 0.4152], ["Ga", 0.1667, 0.6667, 0.3786], ["Ga", 0.3333, 1.0, 0.3786], ["Ga", 0.1667, 0.1667, 0.3786], ["Ga", 0.3333, 0.5, 0.3786], ["Ga", 0.5, 0.8333, 0.3786], ["Ga", 0.5, 0.3333, 0.3786], ["Ga", 0.6667, 0.6667, 0.3786], ["Ga", 0.8333, 1.0, 0.3786], ["Ga", 0.6667, 0.1667, 0.3786], ["Ga", 0.8333, 0.5, 0.3786], ["Ga", 0.0, 0.8333, 0.3786], ["Ga", 1.0, 0.3333, 0.3786], ["N", 0.0, 0.5, 0.3667], ["N", 0.1667, 0.8333, 0.3667], ["N", 0.0, 0.0, 0.3667], ["N", 0.1667, 0.3333, 0.3667], ["N", 0.3333, 0.6667, 0.3667], ["N", 0.3333, 0.1667, 0.3667], ["N", 0.5, 0.5, 0.3667], ["N", 0.6667, 0.8333, 0.3667], ["N", 0.5, 0.0, 0.3667], ["N", 0.6667, 0.3333, 0.3667], ["N", 0.8333, 0.6667, 0.3667], ["N", 0.8333, 0.1667, 0.3667], ["Ga", 0.0, 0.5, 0.3301], ["Ga", 0.1667, 0.8333, 0.3301], ["Ga", 0.0, 0.0, 0.3301], ["Ga", 0.1667, 0.3333, 0.3301], ["Ga", 0.3333, 0.6667, 0.3301], ["Ga", 0.3333, 0.1667, 0.3301], ["Ga", 0.5, 0.5, 0.3301], ["Ga", 0.6667, 0.8333, 0.3301], ["Ga", 0.5, 0.0, 0.3301], ["Ga", 0.6667, 0.3333, 0.3301], ["Ga", 0.8333, 0.6667, 0.3301], ["Ga", 0.8333, 0.1667, 0.3301], ["N", 0.1667, 0.6667, 0.3181], ["N", 0.3333, 1.0, 0.3181], ["N", 0.1667, 0.1667, 0.3181], ["N", 0.3333, 0.5, 0.3181], ["N", 0.5, 0.8333, 0.3181], ["N", 0.5, 0.3333, 0.3181], ["N", 0.6667, 0.6667, 0.3181], ["N", 0.8333, 1.0, 0.3181], ["N", 0.6667, 0.1667, 0.3181], ["N", 0.8333, 0.5, 0.3181], ["N", 0.0, 0.8333, 0.3181], ["N", 1.0, 0.3333, 0.3181], ["H", 0.3333, 1.0, 0.2991], ["H", 0.1667, 0.1667, 0.2991], ["H", 0.3333, 0.5, 0.2991], ["H", 0.5, 0.8333, 0.2991], ["H", 0.6667, 0.6667, 0.2991], ["H", 0.6667, 0.1667, 0.2991], ["H", 0.8333, 0.5, 0.2991], ["H", 0.0, 0.8333, 0.2991], ["H", 1.0, 0.3333, 0.2991], ["Ga", 0.993, 0.4896, 0.9962], ["Ga", 0.1722, 0.8273, 0.9966], ["Ga", 0.9956, 0.0033, 0.9983], ["Ga", 0.1684, 0.3357, 0.9982], ["Ga", 0.3531, 0.6741, 0.0011], ["Ga", 0.3294, 0.1628, 0.9987], ["Ga", 0.5043, 0.5016, 0.9965], ["Ga", 0.6427, 0.8226, 0.002], ["Ga", 0.4987, 0.0042, 0.0094], ["Ga", 0.666, 0.3394, 0.0073], ["Ga", 0.838, 0.6777, 0.9959], ["Ga", 0.8192, 0.15, 0.9994], ["N", 0.1689, 0.6575, 0.0096], ["N", 0.3286, 0.9981, 0.0124], ["N", 0.1657, 0.1678, 0.0114], ["N", 0.3387, 0.5002, 0.0116], ["N", 0.4966, 0.841, 0.0171], ["N", 0.4954, 0.3315, 0.0122], ["N", 0.6672, 0.6661, 0.011], ["N", 0.8214, 0.9874, 0.0123], ["N", 0.6669, 0.1723, 0.0138], ["N", 0.836, 0.5068, 0.0107], ["N", 0.0077, 0.8371, 0.0099], ["N", 0.9916, 0.3227, 0.0102], ["Ga", 0.1671, 0.6654, 0.0469], ["Ga", 0.3286, 0.9994, 0.0491], ["Ga", 0.1657, 0.1671, 0.0476], ["Ga", 0.334, 0.499, 0.0478], ["Ga", 0.4998, 0.832, 0.0518], ["Ga", 0.4965, 0.3334, 0.0487], ["Ga", 0.6671, 0.6654, 0.0475], ["Ga", 0.8325, 0.9979, 0.0483], ["Ga", 0.6694, 0.1683, 0.0505], ["Ga", 0.8374, 0.5048, 0.0482], ["Ga", 0.0011, 0.8344, 0.0467], ["Ga", 0.9999, 0.3324, 0.0471], ["N", 0.0, 0.5, 0.0605], ["N", 0.1667, 0.8333, 0.0605], ["N", 0.0, 0.0, 0.0605], ["N", 0.1667, 0.3333, 0.0605], ["N", 0.3333, 0.6667, 0.0605], ["N", 0.3333, 0.1667, 0.0605], ["N", 0.5, 0.5, 0.0605], ["N", 0.6667, 0.8333, 0.0605], ["N", 0.5, 0.0, 0.0605], ["N", 0.6667, 0.3333, 0.0605], ["N", 0.8333, 0.6667, 0.0605], ["N", 0.8333, 0.1667, 0.0605], ["Ga", 0.0, 0.5, 0.097], ["Ga", 0.1667, 0.8333, 0.097], ["Ga", 0.0, 0.0, 0.097], ["Ga", 0.1667, 0.3333, 0.097], ["Ga", 0.3333, 0.6667, 0.097], ["Ga", 0.3333, 0.1667, 0.097], ["Ga", 0.5, 0.5, 0.097], ["Ga", 0.6667, 0.8333, 0.097], ["Ga", 0.5, 0.0, 0.097], ["Ga", 0.6667, 0.3333, 0.097], ["Ga", 0.8333, 0.6667, 0.097], ["Ga", 0.8333, 0.1667, 0.097], ["N", 0.1667, 0.6667, 0.109], ["N", 0.3333, 1.0, 0.109], ["N", 0.1667, 0.1667, 0.109], ["N", 0.3333, 0.5, 0.109], ["N", 0.5, 0.8333, 0.109], ["N", 0.5, 0.3333, 0.109], ["N", 0.6667, 0.6667, 0.109], ["N", 0.8333, 1.0, 0.109], ["N", 0.6667, 0.1667, 0.109], ["N", 0.8333, 0.5, 0.109], ["N", 0.0, 0.8333, 0.109], ["N", 1.0, 0.3333, 0.109], ["Ga", 0.1667, 0.6667, 0.1456], ["Ga", 0.3333, 1.0, 0.1456], ["Ga", 0.1667, 0.1667, 0.1456], ["Ga", 0.3333, 0.5, 0.1456], ["Ga", 0.5, 0.8333, 0.1456], ["Ga", 0.5, 0.3333, 0.1456], ["Ga", 0.6667, 0.6667, 0.1456], ["Ga", 0.8333, 1.0, 0.1456], ["Ga", 0.6667, 0.1667, 0.1456], ["Ga", 0.8333, 0.5, 0.1456], ["Ga", 0.0, 0.8333, 0.1456], ["Ga", 1.0, 0.3333, 0.1456], ["N", 0.0, 0.5, 0.1575], ["N", 0.1667, 0.8333, 0.1575], ["N", 0.0, 0.0, 0.1575], ["N", 0.1667, 0.3333, 0.1575], ["N", 0.3333, 0.6667, 0.1575], ["N", 0.3333, 0.1667, 0.1575], ["N", 0.5, 0.5, 0.1575], ["N", 0.6667, 0.8333, 0.1575], ["N", 0.5, 0.0, 0.1575], ["N", 0.6667, 0.3333, 0.1575], ["N", 0.8333, 0.6667, 0.1575], ["N", 0.8333, 0.1667, 0.1575], ["Ga", 0.0, 0.5, 0.1941], ["Ga", 0.1667, 0.8333, 0.1941], ["Ga", 0.0, 0.0, 0.1941], ["Ga", 0.1667, 0.3333, 0.1941], ["Ga", 0.3333, 0.6667, 0.1941], ["Ga", 0.3333, 0.1667, 0.1941], ["Ga", 0.5, 0.5, 0.1941], ["Ga", 0.6667, 0.8333, 0.1941], ["Ga", 0.5, 0.0, 0.1941], ["Ga", 0.6667, 0.3333, 0.1941], ["Ga", 0.8333, 0.6667, 0.1941], ["Ga", 0.8333, 0.1667, 0.1941], ["N", 0.1667, 0.6667, 0.206], ["N", 0.3333, 1.0, 0.206], ["N", 0.1667, 0.1667, 0.206], ["N", 0.3333, 0.5, 0.206], ["N", 0.5, 0.8333, 0.206], ["N", 0.5, 0.3333, 0.206], ["N", 0.6667, 0.6667, 0.206], ["N", 0.8333, 1.0, 0.206], ["N", 0.6667, 0.1667, 0.206], ["N", 0.8333, 0.5, 0.206], ["N", 0.0, 0.8333, 0.206], ["N", 1.0, 0.3333, 0.206], ["H", 0.3333, 1.0, 0.2251], ["H", 0.1667, 0.1667, 0.2251], ["H", 0.3333, 0.5, 0.2251], ["H", 0.5, 0.8333, 0.2251], ["H", 0.6667, 0.6667, 0.2251], ["H", 0.6667, 0.1667, 0.2251], ["H", 0.8333, 0.5, 0.2251], ["H", 0.0, 0.8333, 0.2251], ["H", 1.0, 0.3333, 0.2251], ["Ba", 0.7057, 0.2457, 0.6084], ["Ba", 0.4874, 0.9878, 0.6565], ["O", 0.1241, 0.5096, 0.744], ["O", 0.0467, 0.0269, 0.5599], ["O", 0.6748, 0.2025, 0.9149], ["Ba", 0.115, 0.2845, 0.582], ["O", 0.3993, 0.7928, 0.7449], ["O", 0.4953, 0.7396, 0.9749], ["O", 0.1348, 0.8755, 0.7421], ["Ba", 0.8179, 0.8765, 0.6195], ["O", 0.708, 0.5446, 0.8288], ["O", 0.4734, 0.5866, 0.6899], ["O", 0.9334, 0.0002, 0.6619], ["Ba", 0.7273, 0.4576, 0.9389], ["Ba", 0.9813, 0.2599, 0.6489], ["O", 0.8626, 0.6779, 0.5599], ["O", 0.6218, 0.0011, 0.7047], ["O", 0.6179, 0.7082, 0.8656], ["O", 0.3079, 0.9926, 0.7982], ["Ba", 0.2234, 0.6095, 0.9445], ["O", 0.159, 0.525, 0.8985], ["O", 0.0006, 0.4363, 0.6112], ["O", 0.5272, 0.0054, 0.5601], ["Ba", 0.6958, 0.8367, 0.6842], ["O", 0.332, 0.7167, 0.6402], ["O", 0.1942, 0.3652, 0.9645], ["O", 0.1828, 0.9848, 0.8895], ["O", 0.2703, 0.5913, 0.5585], ["Ba", 0.2433, 0.4727, 0.8362], ["Ba", 0.118, 0.1912, 0.887], ["Ba", 0.963, 0.2811, 0.7624], ["Ba", 0.9805, 0.6143, 0.7231], ["O", 0.9621, 0.4617, 0.9626], ["Ba", 0.6458, 0.7415, 0.8166], ["Ba", 0.908, 0.8323, 0.7658], ["Ba", 0.3551, 0.5346, 0.7685], ["O", 0.2759, 0.9714, 0.6827], ["O", 0.6318, 0.3426, 0.5606], ["Ba", 0.7906, 0.2654, 0.6985], ["O", 0.699, 0.5091, 0.8911], ["Ba", 0.6777, 0.0132, 0.8844], ["O", 0.1761, 0.8346, 0.5598], ["Ba", 0.6522, 0.8972, 0.7487], ["Mg", 0.3401, 0.3238, 0.9516], ["O", 0.2203, 0.829, 0.9638], ["Ba", 0.934, 0.1096, 0.8206], ["O", 0.0028, 0.0954, 0.7466], ["Ba", 0.2302, 0.1461, 0.7731], ["O", 0.7267, 0.226, 0.6545], ["Ba", 0.4991, 0.9619, 0.8147], ["Ba", 0.3844, 0.5162, 0.6446], ["O", 0.8631, 0.1946, 0.5593], ["O", 0.9308, 0.8705, 0.8271], ["O", 0.3357, 0.3365, 0.5457], ["O", 0.3944, 0.3883, 0.8609], ["Ba", 0.1208, 0.9634, 0.9391], ["Ba", 0.5927, 0.5106, 0.7228], ["Ba", 0.1896, 0.0432, 0.6402], ["Ba", 0.7333, 0.8407, 0.9454], ["O", 0.7292, 0.0115, 0.7927], ["O", 0.9326, 0.2311, 0.8601], ["Ba", 0.1889, 0.9637, 0.839], ["Ba", 0.0207, 0.5603, 0.5731], ["O", 0.8439, 0.6979, 0.9621], ["O", 0.0404, 0.6881, 0.8508], ["Ba", 0.4368, 0.7903, 0.5954], ["O", 0.319, 0.3011, 0.9164], ["O", 0.4293, 0.3461, 0.7568], ["O", 0.6359, 0.6569, 0.769], ["Ba", 0.3925, 0.0008, 0.725], ["O", 0.3369, 0.1547, 0.9649], ["O", 0.1464, 0.3152, 0.798], ["O", 0.819, 0.7714, 0.7169], ["O", 0.9328, 0.6396, 0.7879], ["Ba", 0.6088, 0.5678, 0.5759], ["Mg", 0.7077, 0.0164, 0.5709], ["Ba", 0.9167, 0.4399, 0.8753], ["O", 0.7549, 0.4072, 0.7336], ["Ba", 0.081, 0.6418, 0.6431], ["O", 0.0442, 0.4778, 0.6803], ["Ba", 0.4332, 0.5624, 0.8998], ["O", 0.1904, 0.2649, 0.6235], ["O", 0.3806, 0.6814, 0.8096], ["Ba", 0.3683, 0.0993, 0.5761], ["Ba", 0.6707, 0.4409, 0.782], ["O", 0.4235, 0.0816, 0.6175], ["O", 0.5227, 0.473, 0.9636], ["Mg", 0.0208, 0.8515, 0.5745], ["Ba", 0.464, 0.2169, 0.8881], ["Ba", 0.9425, 0.231, 0.9413], ["Mg", 0.6012, 0.5177, 0.8591], ["Ba", 0.1953, 0.7377, 0.7775], ["O", 0.4653, 0.8269, 0.9157], ["Ba", 0.2819, 0.6248, 0.7045], ["O", 0.6971, 0.0116, 0.6068], ["Mg", 0.9094, 0.6706, 0.8232], ["O", 0.5804, 0.6546, 0.6157], ["O", 0.4597, 0.0048, 0.8597], ["O", 0.7354, 0.086, 0.9688], ["O", 0.8836, 0.9865, 0.9086], ["Ba", 0.0559, 0.9934, 0.7068], ["O", 0.0283, 0.8336, 0.6103], ["Ba", 0.2696, 0.7978, 0.8836], ["Ba", 0.503, 0.0139, 0.9465], ["Ba", 0.8722, 0.784, 0.8781], ["O", 0.9757, 0.0295, 0.9655], ["O", 0.6601, 0.8245, 0.5605]]}, "definitions": "The barrier for holes is the channel's valence edge less the insulator's, and that for electrons is the insulator's conduction edge less the channel's. By our own rule, the glass's valence edge passes over one filled level for every 20 anions, which in oxides usually puts it 0.2 to 0.7 eV under the highest, and with nitrogen can put it further. Its conduction edge passes over up to as many empty levels that are spread over fewer than ten atoms.", "notes_on_the_results": {"known_limit": "Against 12 measured cases on GaN and SiC, ten of this method's conduction edges were within about 0.8 eV, as often high as low. MgO's was about 3 eV too low, and that of an oxide of Al and Ti 1.5 eV too high. So a change in the barrier for electrons between insulators was no better than predicting none. "}, "run_times": ["r²SCAN and HSE06 on the channel's crystal (4 atoms): 11 s on 16 vCPUs (Intel Xeon).", "melt, quench and vibrations of the glass with PET-MAD, 6 runs (92 atoms): 1,745 to 1,849 s each on 4 vCPUs (AMD EPYC).", "r²SCAN relaxation of the glass in the DFT code, 6 runs (92 atoms): 129 to 1,121 s each on 16 vCPUs (AMD EPYC, Intel Xeon).", "levels of the glass in the DFT code, once with HSE06 and twice with dielectric-dependent PBE0, 6 runs (92 atoms): 291 to 591 s each on 16 vCPUs (AMD EPYC, Intel Xeon).", "melt and quench of the insulator on the channel with PET-MAD, 10 runs (275 atoms): 968 to 1,641 s each on 16 vCPUs (AMD EPYC).", "r²SCAN relaxation of the stack in the DFT code, 10 runs (365 atoms): 749 to 1,557 s each on 16 vCPUs (AMD EPYC, Intel Xeon)."]}